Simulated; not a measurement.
{"formula": "Lu5Ge3O", "space_group": "P6_3/mcm", "property": "relaxed structure and formation energy", "method": {"name": "r²SCAN", "program": "dft", "known_error": "On alloys and other crystals with few anions or none in our tests, it missed measured formation enthalpies by 0.05 eV per atom and volumes by 1.5% on average. Its competing phases and elements may have used any of our builds. Put on one zero, their energies agreed within 0.13 meV per atom in nine of ten, but about one magnetic run in fifty ended in another state."}, "notes": ["A learned potential took the relaxation's first steps, and DFT finished it. No distortion of lower symmetry was looked for, except any that an order of spins or orbitals brings, so the crystal may be unstable against one.", "The hull is built from a list of measured and predicted phases of these elements, in the same method. Most of those were relaxed by a learned potential and then loosely by DFT, which in a few left the potential's cell as it was.", "The states at the Fermi level are averaged over about 0.1 eV.", "A label such as Lu1 counts that element's sites, in the structure's order.", "The formation energy is relative to hcp Lu (ferromagnetic in r²SCAN, unlike the real metal; the moments lower that metal by about 25 meV per Lu atom), diamond Ge and O₂ molecules.", "Our list of phases has no other structure of this formula, so none was compared."], "values": {"formation_energy_eV_per_atom": -1.452, "energy_above_hull_meV_per_atom": 0, "cohesive_energy_eV_per_atom": 5.47, "band_gap_eV": 0.0, "states_at_fermi_level_per_eV_per_atom": 0.29, "unenhanced_sommerfeld_coefficient_mJ_per_K2_per_mol_of_atoms": 0.68, "density_g_per_cm3": 10.44, "volume_Å3_per_atom": 19.6, "magnetic_order": "none", "dimensions_of_bonding": 3, "is_polar": false, "nearest_neighbours_Å": {"Lu–O": 2.43, "Lu–Ge": 2.83}, "neighbours": {"Lu1": "6 Ge at 2.93 Å and 8 Lu (2 at 3.03 and 6 at 3.57 Å)", "Lu2": "2 O at 2.43 Å (77° apart), 5 Ge (2 at 2.83, 1 at 3.04 and 2 at 3.32 Å) and 10 Lu (2 at 3.30, 4 at 3.57 and 4 at 3.58 Å)", "Ge": "9 Lu at 2.83 to 3.32 Å", "O": "6 Lu at 2.43 Å [OLu₆ octahedron, angles 85 to 95°]"}, "shortest_distances_of_other_pairs_Å": {"Ge–Ge": 3.47}, "lowest_mixture_of_other_formulas": [{"formula": "Lu4Ge3", "space_group": "I-43d", "share_of_atoms": 0.518, "formation_energy_eV_per_atom": -0.921, "structure_is_by_analogy": true}, {"formula": "Lu5Ge3", "space_group": "P6_3/mcm", "share_of_atoms": 0.296, "formation_energy_eV_per_atom": -0.871, "structure_is_from": "the Materials Project"}, {"formula": "Lu2O3", "space_group": "Ia-3", "share_of_atoms": 0.185, "formation_energy_eV_per_atom": -3.86, "structure_is_from": "the Materials Project"}], "energy_above_that_mixture_meV_per_atom": -1}, "structure": {"cell": {"a": 8.195, "c": 6.067}, "sites": [["Lu", "4d", "1/3", "2/3", 0], ["Lu", "6g", 0.2322, 0, 0.25], ["Ge", "6g", 0.6029, 0, 0.25], ["O", "2b", 0, 0, 0]], "relaxed_in": "r²SCAN", "before_relaxation": {"source": "a guess, made by putting other elements into another crystal's structure, and relaxing or resizing it with learned potentials", "space_group": "P6_3/mcm", "cell": {"a": 8.188, "c": 6.083}, "sites": [["Lu", "4d", "1/3", "2/3", 0], ["Lu", "6g", 0.2329, 0, 0.25], ["Ge", "6g", 0.6043, 0, 0.25], ["O", "2b", 0, 0, 0]]}}, "notes_on_the_results": {"notes": ["The relaxed crystal is itself among the listed phases, one built by analogy with a form of La₅Ge₃O.", "No lower state came from starting with parallel or opposed spins.", "Its electrons could fill whole bands, but these overlap the next by at least 0.82 eV."]}, "run_times": {"relaxation_and_ground_state": ["The learned potential PET-MAD, first guess at the structure, which DFT may not use (18 atoms): 14 s on 4 vCPUs (AMD EPYC).", "r²SCAN single point, 3 runs (18 atoms): from 39 s (150 k-points, light settings) to 79 s (288 k-points) on 4 vCPUs (Intel Xeon), summing to 2.8 min.", "r²SCAN single point, 8 runs (spin-polarised, light settings): from 16 s (18 atoms, 150 k-points) to 61 s (36 atoms, 75 k-points) on 16 vCPUs (Intel Xeon), summing to 4.6 min.", "r²SCAN relaxation (18 atoms, 150 k-points, 4 steps): 21 s on 16 vCPUs (Intel Xeon).", "r²SCAN single point with band energies (18 atoms, 175 k-points, bands at 78 k-points): 14 s on 16 vCPUs (AMD EPYC).", "Together these used 96 vCPU-minutes."]}}